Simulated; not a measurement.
{"formula": "CsBiHgCl6", "space_group": "P312", "property": "Bader charges", "method": {"name": "r²SCAN+rVV10, with Bader's analysis of the density", "program": "our DFT code", "known_error": "In our tests on over 100 crystals, our DFT code's and VASP's mean charges of an element differed by 0.01 e in the median, and by about 0.3 e at most, in perchlorates, where our DFT code's match a calculation with all the electrons."}, "notes": ["A Bader charge is not an oxidation state: in a salt it's usually smaller, and in an alloy it also counts how the atoms share the space.", "Our own script averages the atoms' charges, and gives any maximum of the density on a bond between two like atoms of a non-metal or metalloid to those atoms.", "The values leave out spin–orbit coupling."], "caution": "The crystal's structure or ground state is in some doubt; see the notes after the results.", "structure": {"cell": {"a": 7.022, "c": 7.468}, "sites": [["Cs", "1a", 0, 0, 0], ["Bi", "1d", "1/3", "2/3", 0.5], ["Hg", "1f", "2/3", "1/3", 0.5], ["Cl", "6l", 0.3813, 0.0045, 0.7103]], "relaxed_in": "r²SCAN+rVV10", "starting_structure": "a calculated one from the Alexandria database"}, "values": {"mean_charges_e": {"Cs": 0.9, "Bi": 1.76, "Hg": 0.97, "Cl": -0.61}, "mean_basin_volumes_Å3": {"Cs": 39.8, "Bi": 20.5, "Hg": 19.9, "Cl": 34.3}}, "ground_state": {"method": "r²SCAN+rVV10", "program": "our DFT code", "energy_above_hull_meV_per_atom": 53, "magnetic_order": "none"}, "notes_on_the_results": {"notes": ["The basins leave out 10% of the cell, where the density is under 0.001 electrons per bohr³.", "The remaining notes are on the crystal's structure and ground state.", "Spin–orbit coupling narrows the gap in r²SCAN+rVV10 little, if at all. In our tests on such compounds of Pb, Bi or Po, that gap was typically 20 to 30% narrower than HSE06's, which may itself be too wide."]}, "run_times": {"this_property": ["Our DFT code, r²SCAN+rVV10 single point with Bader charges (9 atoms, 150 k-points): 31 s on 4 vCPUs (Intel Xeon)."]}}